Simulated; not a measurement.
{"fragment": "SiF2", "formula": "SiF2", "face": "ZrSi₂(021)", "about": "Part of a network of reactions for the thermal atomic layer deposition of ZrSi2 on itself. The slab was cut from the crystal at rev-vdW-DF2's lattice (a = 3.698, b = 14.789, c = 3.674 Å), and is 8.9 Å thick, with its lowest 56% of atoms held and Si outermost. In rev-vdW-DF2 it had the lowest surface energy, by only 2.8%, of 36 endings of 9 low-index faces that aren't polar, each in its smallest cell, at chemical potentials midway between those of the film's equilibria with its two neighbouring solids. In rev-vdW-DF2's tests of this slab with Cl, CO and an adatom, a finer k-mesh than the energies' moved an energy of adsorption by up to 0.02 eV (1.3%), a wider cell (where the site was the same) by 0.03 eV (2.3%), and more held layers by 0.10 eV (7.1%), where the percentages are of those energies' mean size. By rev-vdW-DF2's static energies this ending would take up more Si even at the film's Si-poor limit, so a lone fragment here binds to a face that would probably be partly covered.", "method": "Plane-wave PAW DFT. rev-vdW-DF2 made the structures and vibrations, from starts that learned potentials proposed, and r²SCAN+rVV10, optB88-vdW and RPBE are single points on those structures. optB88-vdW is close kin to rev-vdW-DF2, so their agreement shows little, and RPBE has no dispersion, so it binds large fragments too weakly. A star marks what is adsorbed. Each fragment is alone in its cell on a clean face, where a film that grows is crowded and rough. Energies are electronic, with no zero-point energy unless they say so. The slab is Zr18Si36, with its lowest 30 atoms held, in a cell of 0.92 nm² by 25 Å, with a dipole correction. Its k-mesh is 2×2 shifted for structures and 3×3 for energies, which are extrapolated from a Gaussian smearing of 0.2 eV. Each energy had a search for lower electronic states. rev-vdW-DF2's also tested for a magnet, and the other methods have spin only where it found one. Free molecules and solids were relaxed in rev-vdW-DF2 too, in cells and meshes of their own, and each method has one cutoff for them and the slab. Atoms count as bonded within 1.22 times the sum of their covalent radii plus 0.1 Å, and hollows of different stacking aren't told apart. Wavenumbers are with the slab held still, so by the reduced mass the stretch of a bond to one of its atoms is too low, by up to about half where that atom is much the lighter.", "search": "The learned potential PET-MAD relaxed 112 starts, which were made by docking it at random sites. It then tried 64 changes to the lowest. Another learned potential relaxed 144 more starts. DFT relaxed 5 of the proposed structures.", "known_errors": ["Against 9 binding energies of H, O and small molecules on Ru, Rh and Ir, derived from measurements, the mean absolute error was 0.33 eV (29% of the mean size) in rev-vdW-DF2, 0.49 (43%) in r²SCAN+rVV10, 0.33 (29%) in optB88-vdW and 0.29 (25%) in RPBE. In rev-vdW-DF2, all of them were too strong. RPBE's error is mostly that of NH₃ and two alkanes, which it binds too weakly or not at all. In rev-vdW-DF2, 7 differences between them of over 0.2 eV (0.61 on average) were 25% off, and 100% had the right sign. So rev-vdW-DF2 missed our pass mark (0.2 eV and 25%, with differences under 50% off and 85% right in sign). Trends between faces are barely tested. No measured case had a halogen, a precursor or a large ligand, or was on Mo or a compound.", "A random 75 early fragments were searched again, about three times as hard and from another seed. In rev-vdW-DF2 that found a state over 0.1 eV lower (3% of a mean formation energy) in 6 of them, by at most 0.8 eV. The larger ones among them had had about 50 to 65 starts on PET-MAD, where later ones have 112."], "first_starts_that_became_something_else_on_PET-MAD": {"SiF* + F*": 4}, "adsorption_energy_eV": {"reaction": "SiF2(g) → SiF2*", "rev-vdW-DF2": -2.09, "r²SCAN+rVV10": -2.57, "optB88-vdW": -2.03, "RPBE": -1.71, "range": "0.86 eV, 41% of their mean size (0.54 eV without RPBE)", "signs": "agree"}, "formation_energy_eV": {"reaction": "2 HF(g) + SiH4(g) → SiF2* + 3 H2(g)", "rev-vdW-DF2": -3.19, "r²SCAN+rVV10": -3.42, "optB88-vdW": -3.23, "RPBE": -2.6, "range": "0.82 eV, 26% of their mean size (0.23 eV without RPBE)", "signs": "agree"}, "desorption": {"about": "Whole, by detailed balance with an ideal gas, assuming that every collision sticks with no barrier, on 15 sites a nm². It may react sooner. The adsorbate's atoms vibrate harmonically on a rigid slab, with imaginary modes and those under 50 cm⁻¹ raised to that, which understates the entropy of what is loosely bound.", "°C": [200, 300, 400], "rev-vdW-DF2_zero_point_change_on_adsorbing_eV": 0.06, "free_energy_of_adsorption_at_10_Pa_eV": {"rev-vdW-DF2": [-0.8, -0.55, -0.29], "r²SCAN+rVV10": [-1.27, -1.02, -0.77], "optB88-vdW": [-0.74, -0.49, -0.24], "RPBE": [-0.42, -0.17, 0.08]}, "log10_rate_constant_per_s": {"rev-vdW-DF2": [-4.5, -0.8, 1.7], "r²SCAN+rVV10": [-9.6, -5.0, -1.9], "optB88-vdW": [-3.9, -0.3, 2.1], "RPBE": [-0.5, 2.5, 4.5], "range": [9.1, 7.5, 6.4], "range_without_RPBE": [5.7, 4.7, 4.0]}}, "in_rev-vdW-DF2": {"bonded": "Si to 2 Si and 1 Zr", "bonds_to_the_slab_Å": {"Si2–Si(s)": [2.4, 2.4], "Si2–Zr(s)": [3.34]}, "own_bonds_Å": {"F1–Si2": 1.62, "Si2–F3": 1.62}, "bader_charge_e": -0.16, "bader_charges_e": {"F1": -0.86, "Si2": 1.57, "F3": -0.88}, "work_function_eV": {"clean": 4.95, "with_it": 5.26}, "d_band_centre_of_the_bonded_atoms_when_clean_eV": 1.29, "largest_move_of_a_slab_atom_Å": 0.12, "wavenumbers_cm-1": "47 106 118 142 163 308 343 791 830", "poses_and_their_eV_above_it_on_the_structures_mesh": [["Si to 2 Si and 1 Zr", 0.0], ["Si to 2 Si and 2 Zr", 0.19]], "structure_Å": "F1 0.00 0.00 2.23; Si2 -0.99 0.67 1.14; F3 -2.08 1.40 2.08; Zr(s) 0.86 -0.57 -1.35; Si(s) 0.16 2.03 -0.46; Si(s) -1.82 -0.91 -0.46"}, "run_times": ["a search for a fragment's poses with the learned potential PET-MAD (57 atoms): 188 s on 16 vCPUs (Intel Xeon).", "relaxations with a learned potential, and not DFT (57 atoms): 28 s on one shared H100.", "rev-vdW-DF2 relaxation of a slab, 6 runs (54 to 57 atoms): 18 to 155 s each on 16 vCPUs (AMD EPYC, Intel Xeon).", "rev-vdW-DF2 single point on a slab, with a search for lower electronic states, 3 runs (54 to 57 atoms): 11 to 100 s each on 16 vCPUs (AMD EPYC).", "r²SCAN+rVV10 single point on a slab, with a search for lower electronic states, 2 runs (54 to 57 atoms): 105 to 153 s each on 16 vCPUs (Intel Xeon).", "optB88-vdW single point on a slab, with a search for lower electronic states, 2 runs (54 to 57 atoms): 30 to 50 s each on 16 vCPUs (AMD EPYC, Intel Xeon).", "RPBE single point on a slab, with a search for lower electronic states, 2 runs (54 to 57 atoms): 15 to 16 s each on 16 vCPUs (AMD EPYC).", "rev-vdW-DF2 force constants of an adsorbate by finite differences in the DFT code (57 atoms): 302 s on 16 vCPUs (Intel Xeon)."]}